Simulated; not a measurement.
{"film": "amorphous In–Ga–Zn oxide (In:Ga:Zn = 1:3:6)", "defect": "one added H", "method": "Plane-wave PAW DFT in VASP 6.6.1, with the potentials In_d, Ga_d_GW, Zn, O and H, at 450 eV, in a periodic amorphous cell of about 72 metal atoms, made self-consistent at the one k-point (¼, ¼, ¼). Each run begins with a rough one in PBEsol, which in a charged cell gives a BRMIX warning, as it starts from neutral atoms. Every run is a single point at a structure that r²SCAN relaxed in our DFT code, in a cell that a learned potential had quenched. A defect's structure is a minimum from a search about one site. It needn't be the lowest there, nor its charge the stable one. The cell has one defect for about 100 O, and a uniform background cancels any charge. Its O are matched to the perfect film's by the least movement, which also names any vacant site, and a distance from the defect is from the nearest of that site and its H. r²SCAN and LAK are meta-GGAs, and HSE06 is a screened hybrid. A quadrupole coupling, as NMR sees it, is C_Q = eQV_zz/h, where V_zz is the largest principal value in size of the electric field gradient at the nucleus, with the atoms at rest and no spin. η is that tensor's asymmetry, from 0 to 1, and near 1 the sign of C_Q means little. Q is 2.85783 for ²H, −25.58 for ¹⁷O, 772 for ¹¹⁵In, 107 for ⁷¹Ga and 122 for ⁶⁷Zn, in mb (Pyykkö, Mol. Phys. 116, 1328, 2018), the last good to 8%. The cores are frozen, so their polarisation is left out. The atoms described are any H, any hydroxyl's O, the nearest metal to any H on metal and, where electrons are trapped, the nearby metal or pair of metals whose spheres gain most s electrons in r²SCAN. Beside an H, those must also match the metals that hold the electrons in our DFT code. If that leaves no O or no metal, the most changed one is added, which is that within 4 Å whose 1s level the defect moves most, up or down. In, Ga and Zn count as bonded to O within 2.65, 2.35 and 2.5 Å, and to H within 2.45, 2.2 and 2.25, and H to O within 1.3.", "film's_making": "The film is modelled by 8 cubic, periodic and stoichiometric cells of 154 atoms, with no surface and no hydrogen of their own. A learned potential cooled each from a melt, at 10 K/ps from 1,900 to 700 K, at no pressure. r²SCAN relaxed the cells to zero pressure, though a cube keeps a shear stress of about 1 GPa, and aged them: it put a vacancy (neutral, and +2) or a proton at each O, or a hydride beside each metal atom, relaxed, undid that and relaxed again, and kept any form that was over 0.04 eV lower with no O–O or metal–metal bond. A wider search can still find lower ones. A sputtered or ALD film isn't made so, and its structure may differ.", "known_errors": "Against PySCF's r²SCAN with all electrons in 11 small molecules, the gradients at In, Ga and Zn were on average 10 to 12% too small with the usual potentials, and 2 to 4% with semicore ones, which free the next s and p shells. With either they were about 4% too small at O, and 3% too large at H. In four cells of amorphous InGaZnO₄, semicore potentials raised In's by 10%, Ga's by 9% and Zn's by 4%. No value here is corrected for that. In five defects' cells with the usual potentials, a cutoff of 600 eV or four k-points moved an element's in r²SCAN by under 1% on average. No larger cell was tried, and no second code has repeated a film.", "lab_check": "Against seven measured couplings of Zn, Ga and O in crystalline oxides and hydroxides, r²SCAN's median miss was 20%, which misses our bar of 15%, LAK's 20% and HSE06's 18%. r²SCAN's were 20 to 26% too small at three Ga, 43% at the one Zn, and up to 17% too large at three O. With semicore potentials, which we tried afterwards, its median miss was 18%. We found none at In or H, or in a film.", "series": "Quadrupole couplings: added H atoms in amorphous In–Ga–Zn oxide (In:Ga:Zn = 1:3:6)", "cell": {"name": "cell 7, site 73", "atoms_with_no_defect": "In7 Ga21 Zn42 O84", "side_Å": 12.59, "film's_density_g/cm³": 5.44}, "charge": "+1", "hydrogen_is": "a hydroxyl", "atoms_within_4_Å_of_the_defect_or_described_below,_by_their_numbers_in_this_cell,_xyz_in_Å": "H 154: 0.00 0.00 0.00; O 87: -0.24 0.96 -0.11; O 139: 0.66 -1.42 0.60; Zn 31: 0.73 2.13 1.12; Ga 13: 1.50 -0.81 2.13; In 5: -1.54 1.87 -1.38; O 77: 2.22 0.89 1.73; Zn 38: -0.73 -2.80 0.84; Zn 56: -0.46 -1.92 -2.34; Zn 36: 1.68 -2.86 -0.28; O 84: 2.95 0.23 -1.54; O 73: -1.51 -2.81 -0.99; Ga 11: 3.23 1.21 0.04; O 104: 2.04 2.84 -0.21; O 70: 0.88 -0.95 -3.33; O 94: 0.37 -0.51 3.56; O 103: -3.23 1.75 -0.18; Ga 25: 2.07 0.45 -3.11; O 145: -0.06 2.55 2.79; O 134: -1.69 1.17 -3.29", "nuclei": [{"nucleus": "²H of atom 154", "is": "a hydroxyl's H", "neighbours_(and_how_many_O_each_metal_has)": "nearest O at 0.993 and 1.68 Å; its O has Zn at 1.96 Å (4 O), In at 2.03 Å (4 O)", "C_Q_MHz": {"r²SCAN": 0.21, "LAK": 0.208, "HSE06": 0.21}, "η": {"r²SCAN": 0.11, "LAK": 0.12, "HSE06": 0.11}}, {"nucleus": "¹⁷O of atom 87", "is": "a hydroxyl's O", "neighbours_(and_how_many_O_each_metal_has)": "Zn at 1.96 Å (4 O), In at 2.03 Å (4 O); H at 0.993 Å", "from_the_defect_Å": 0.99, "in_the_perfect_film": "Zn at 1.92 Å (4 O), Zn at 1.94 Å (4 O), In at 2.02 Å (4 O)", "moved_from_there_Å": 0.37, "in_the_perfect_film_in_r²SCAN": {"C_Q_MHz": 5.52, "η": 0.36}, "C_Q_MHz": {"r²SCAN": 6.93, "LAK": 6.58, "HSE06": 7.14}, "η": {"r²SCAN": 0.71, "LAK": 0.79, "HSE06": 0.71}}, {"nucleus": "⁶⁷Zn of atom 56", "is": "the most changed metal within 4 Å", "neighbours": "O at 1.93, 1.93, 2.07 and 2.09 Å; nearest metal Zn at 2.71 Å", "from_the_defect_Å": 3.06, "in_the_perfect_film": "O at 1.92, 2.03, 2.04 and 2.07 Å; nearest metal Zn at 2.93 Å", "moved_from_there_Å": 1.57, "in_the_perfect_film_in_r²SCAN": {"C_Q_MHz": 24.9, "η": 0.38}, "C_Q_MHz": {"r²SCAN": 35.8, "LAK": 36.3, "HSE06": 36.5}, "η": {"r²SCAN": 0.81, "LAK": 0.79, "HSE06": 0.85}}], "other_atoms_within_4_Å": {"columns": "the atom (and its neighbours), its distance from the defect in Å, C_Q in MHz in the perfect film in r²SCAN, the same here in r²SCAN, LAK and HSE06, and η here in r²SCAN", "rows": ["O 139 (GaZn2, was GaZn3) 1.68 -3.21 -2.84 -2.64 -2.96 0.68", "Zn 31 (4 O) 2.52 20.9 -22.7 -22.9 -23.8 0.67", "Ga 13 (4 O) 2.73 15.4 12.6 12.5 12.9 0.30", "In 5 (4 O) 2.79 -132 -148 -146 -156 0.87", "O 77 (Ga2Zn2) 2.95 3.46 -3.38 -3.28 -3.48 0.95", "Zn 38 (4 O) 3.02 19.7 -14.6 -14.9 -15.0 0.94", "Zn 36 (4 O) 3.33 25.2 25.9 26.4 26.5 0.30", "O 84 (Ga2Zn) 3.33 4.64 4.84 4.42 5.08 0.62", "O 73 (Zn4) 3.34 1.97 -2.48 -2.41 -2.51 0.34", "Ga 11 (5 O) 3.45 -7.9 -7.7 -7.7 -8.0 0.36", "O 104 (GaZn3) 3.50 -2.18 -2.00 -1.85 -2.08 0.10", "O 70 (GaZn3) 3.58 2.48 -2.79 2.64 -2.93 0.97", "O 94 (Ga2Zn) 3.61 5.97 5.90 5.52 6.09 0.38", "O 103 (InGa2) 3.68 5.71 5.90 5.45 6.13 0.30", "Ga 25 (4 O) 3.76 -14.5 -12.0 -12.0 -12.6 0.53", "O 145 (GaZn2) 3.78 5.33 5.03 4.75 5.17 0.20", "O 134 (InGaZn) 3.88 5.41 5.56 5.06 5.81 0.14"]}, "run_times": ["r²SCAN ground state, with core levels and field gradients, in VASP, 2 runs (154 to 155 atoms): 504 to 667 s each on 16 vCPUs (AMD EPYC).", "LAK ground state, with core levels and field gradients, in VASP (155 atoms): 787 s on 16 vCPUs (Intel Xeon).", "HSE06 ground state, with core levels and field gradients, in VASP (155 atoms): 2,696 s on 16 vCPUs (AMD EPYC)."]}